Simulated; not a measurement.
{"formula": "Li4SrP2", "space_group": "R-3m", "property": "Bader charges", "method": {"name": "r²SCAN, with Bader's analysis of the density", "program": "our DFT code", "known_error": "In our tests on over 100 crystals, our DFT code's and VASP's mean charges of an element differed by 0.01 e in the median, and by about 0.3 e at most, in perchlorates, where our DFT code's match a calculation with all the electrons."}, "notes": ["A Bader charge is not an oxidation state: in a salt it's usually smaller, and in an alloy it also counts how the atoms share the space.", "Our own script averages the atoms' charges, and gives any maximum of the density on a bond between two like atoms of a non-metal or metalloid to those atoms.", "The remaining notes are on the crystal's structure and ground state.", "The gap in r²SCAN is typically 20 to 30% too narrow, by our tests."], "structure": {"cell": {"a": 4.284, "c": 23.526}, "sites": [["Li", "6c", 0, 0, 0.1377], ["Li", "6c", 0, 0, 0.4298], ["Sr", "3a", 0, 0, 0], ["P", "6c", 0, 0, 0.2458]], "relaxed_in": "r²SCAN", "starting_structure": "a calculated one from the Materials Project"}, "values": {"mean_charges_e": {"Li": 0.85, "Sr": 1.42, "P": -2.42}, "mean_basin_volumes_Å3": {"Li": 3.7, "Sr": 20.0, "P": 44.8}}, "ground_state": {"method": "r²SCAN", "program": "our DFT code", "energy_above_hull_meV_per_atom": 0, "magnetic_order": "none"}, "run_times": {"this_property": ["Our DFT code, r²SCAN single point with Bader charges (7 atoms, 392 k-points): 4 s on 4 vCPUs (AMD EPYC)."]}}